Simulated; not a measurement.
{"formula": "La5RuIr2", "space_group": "Cm", "property": "orbital make-up of the electronic states", "method": {"name": "r²SCAN, with Löwdin's projections of the states", "program": "our DFT code", "known_error": "In our tests on 61 crystals, our DFT code and VASP agreed within 0.05 eV on a centre and 1 point on a share nine times in ten, but another choice of orbitals often changes a share by 10 to 60% of itself, and typically moves a centre by 0.1 eV, or by 0.3 for an early metal's d and 0.7 for a metal's p."}, "notes": ["Our DFT code projects the states on free atoms' orbitals, made orthogonal by Löwdin's method, and our own script averages over energy, so counts and shares are approximate.", "A shell's centre is the mean energy of the middle 80% of its filled states, over all its element's atoms, and its marks are the means around their 10% and 90% points. Its count includes its share of the bonds, so a formally empty shell has one too.", "Energies are from the Fermi level, and states are counted down to −12 eV, or −17 for La 5d. A shell may have gaps between its marks, so its centre is a mean and needn't be a level. Weight in a distant band can pull a mark far out, and the centre too.", "Densities of states are of both spins, and are converged to about 5%, except beside narrow peaks and in dips. Those at the Fermi level are averaged over about 0.1 eV, so beside a steep edge they take in its tail.", "The rest of the states lies in shells that aren't named, such as most elements' outer s, or in no orbital, as between the atoms. Most metals' empty p shells aren't projected on, so their neighbours' counts and shares take in part of that weight.", "The d shell of La is wide enough to take in part of the neighbours' states, so its weight in the filled states and at the Fermi level can be too high.", "The f shell of La is empty in the free atom, so its count is mixed in from other states, and its weight in the filled states and at the Fermi level depends much on the projection.", "These states are calculated without spin–orbit coupling, which would split Ir 5d."], "structure": {"cell": {"a": 13.074, "b": 5.782, "c": 9.11, "beta": 132.92}, "sites": [["La", "2a", 0, 0, 0], ["La", "2a", 0.1635, 0, 0.536], ["La", "2a", 0.3557, 0, 0.1443], ["La", "2a", 0.5764, 0, 0.7647], ["La", "2a", 0.7966, 0, 0.3882], ["Ru", "2a", 0.267, 0, 0.3904], ["Ir", "2a", 0.0793, 0, 0.7627], ["Ir", "2a", 0.868, 0, 0.1443]], "relaxed_in": "r²SCAN", "starting_structure": "a calculated one from the Alexandria database"}, "values": {"filled_shells": {"La 5d": {"electrons_per_atom": 2.0, "centre_eV": -2.12, "lower_mark_eV": -3.5, "upper_mark_eV": -0.4}, "La 4f": {"electrons_per_atom": 0.2, "centre_eV": -1.96, "lower_mark_eV": -2.9, "upper_mark_eV": -0.6}, "Ru 4d": {"electrons_per_atom": 7.4, "centre_eV": -2.01, "lower_mark_eV": -2.9, "upper_mark_eV": -1.4}, "Ir 5d": {"electrons_per_atom": 8.0, "centre_eV": -2.58, "lower_mark_eV": -3.3, "upper_mark_eV": -1.8}}, "states_at_the_fermi_level_per_eV_per_atom": 0.5, "mean_states_per_eV_per_atom_in_ranges_from_the_fermi_level": {"−1.5 to 0 eV": 0.6, "−0.3 to 0 eV": 0.46, "0 to 0.3 eV": 0.64, "0 to 1.5 eV": 1.01}, "shares_at_the_fermi_level_percent": {"La 5d": 62, "La 4f": 6, "Ir 5d": 4, "Ru 4d": 4, "the rest": 24}, "states_at_the_fermi_level_per_eV_per_atom_of_its_element": {"La 5d": 0.5, "La 4f": 0.044, "Ru 4d": 0.17, "Ir 5d": 0.089}}, "ground_state": {"method": "r²SCAN", "program": "our DFT code", "energy_above_hull_meV_per_atom": 33, "magnetic_order": "none"}, "notes_on_the_results": {"notes": ["Within 1.5 eV of the Fermi level the density of states, per eV and atom and averaged over about 0.1 eV, is highest (1.79) at the upper end of that range. Within 1.5 eV of the Fermi level it is lowest (0.46) at −0.10 eV."]}, "run_times": {"this_property": ["Our DFT code, r²SCAN single point with density of states (8 atoms, 7×7×7 k-mesh, 13×13×13 k-mesh for the density of states): 1.9 min on 16 vCPUs (AMD EPYC)."]}}